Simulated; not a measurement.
{"formula": "PdCu3Ga8", "space_group": "Pm-3m", "property": "relaxed structure and formation energy", "method": {"name": "r²SCAN", "program": "dft", "known_error": "On alloys and other crystals with few anions or none in our tests, it missed measured formation enthalpies by 0.05 eV per atom and volumes by 1.5% on average. Its competing phases and elements may have used any of our builds. Put on one zero, their energies agreed within 0.13 meV per atom in nine of ten, but about one magnetic run in fifty ended in another state."}, "notes": ["A learned potential took the relaxation's first steps, and DFT finished it. No distortion of lower symmetry was looked for, except any that an order of spins or orbitals brings, so the crystal may be unstable against one.", "The hull is built from a list of measured and predicted phases of these elements, in the same method. Most of those were relaxed by a learned potential and then loosely by DFT, which in a few left the potential's cell as it was.", "In our tests the cohesive energies of 22 transition metals missed by 0.4 eV per atom on average, and a compound carries its elements' errors in proportion.", "The states at the Fermi level are averaged over about 0.1 eV.", "The formation energy is relative to fcc Pd (ferromagnetic in r²SCAN, unlike the real metal; the moments lower that metal by about 10 meV per Pd atom), fcc Cu and α-Ga.", "Our list of phases has no other structure of this formula, so none was compared."], "values": {"formation_energy_eV_per_atom": -0.19, "energy_above_hull_meV_per_atom": 0, "cohesive_energy_eV_per_atom": 3.4, "band_gap_eV": 0.0, "states_at_fermi_level_per_eV_per_atom": 0.29, "unenhanced_sommerfeld_coefficient_mJ_per_K2_per_mol_of_atoms": 0.68, "density_g_per_cm3": 7.3, "volume_Å3_per_atom": 16.2, "magnetic_order": "none", "dimensions_of_bonding": 3, "is_polar": false, "nearest_neighbours_Å": {"Cu–Ga": 2.49, "Pd–Ga": 2.56}, "neighbours": {"Pd": "8 Ga at 2.56 Å [cube]", "Cu": "8 Ga at 2.49 Å [cube]", "Ga": "3 Cu at 2.49 Å, 1 Pd at 2.56 Å and 6 Ga (3 at 2.84 and 3 at 2.95 Å)"}, "lowest_mixture_of_other_formulas": [{"formula": "CuGa2", "space_group": "Fm-3m", "share_of_atoms": 0.75, "formation_energy_eV_per_atom": -0.099, "structure_is_by_analogy": true}, {"formula": "Pd3Ga7", "space_group": "Im-3m", "share_of_atoms": 0.167, "formation_energy_eV_per_atom": -0.418, "structure_is_from": "the Materials Project"}, {"formula": "Pd2Ga3", "space_group": "P-3m1", "share_of_atoms": 0.083, "formation_energy_eV_per_atom": -0.538, "structure_is_by_analogy": true}], "energy_above_that_mixture_meV_per_atom": -2}, "structure": {"cell": {"a": 5.793}, "sites": [["Pd", "1a", 0, 0, 0], ["Cu", "3c", 0, 0.5, 0.5], ["Ga", "8g", 0.2549, 0.2549, 0.2549]], "relaxed_in": "r²SCAN", "before_relaxation": {"source": "a calculated one from the Alexandria database", "space_group": "Pm-3m", "cell": {"a": 5.886}, "sites": [["Pd", "1a", 0, 0, 0], ["Cu", "3c", 0, 0.5, 0.5], ["Ga", "8g", 0.2536, 0.2536, 0.2536]]}}, "notes_on_the_results": {"notes": ["The CuGa₂ in the mixture lies 21 meV per atom below a measured form, which is in space group P4/mmm (COD 1524302).", "The relaxed crystal is itself among the listed phases, one from Alexandria.", "No lower state came from starting with parallel or opposed spins."]}, "run_times": {"relaxation_and_ground_state": ["The learned potential PET-MAD, first guess at the structure, which DFT may not use (12 atoms): 11 s on 4 vCPUs (AMD EPYC).", "r²SCAN single point, 7 runs (12 atoms): from 10 s (256 k-points, light settings) to 21 s (256 k-points, spin-polarised, light settings) on 4 vCPUs (AMD EPYC), summing to 95 s.", "r²SCAN single point, 3 runs (24 atoms, 128 k-points, spin-polarised, light settings): 18 to 26 s each on 16 vCPUs (AMD EPYC), summing to 66 s.", "r²SCAN relaxation (12 atoms, 256 k-points, 5 steps): 15 s on 4 vCPUs (AMD EPYC).", "r²SCAN single point with band energies (12 atoms, 256 k-points, bands at 55 k-points): 19 s on 4 vCPUs (AMD EPYC).", "Together these used 27 vCPU-minutes."]}}